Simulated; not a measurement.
{"formula": "BaPd2PtAs2", "space_group": "I4/mmm", "property": "band gap", "method": {"name": "HSE06, without phonons or spin–orbit coupling, but for the values that name the coupling", "program": "dft", "known_error": "In our tests HSE06 closed several narrow gaps, of up to 0.3 eV, and an optical one of 0.75 eV. A zero can also be false where the real crystal has a lower symmetry."}, "values": {"band_gap_eV": 0.0, "band_gap_with_spin_orbit_eV": 0.0}, "structure": {"cell": {"a": 4.622, "c": 13.083}, "sites": [["Ba", "2a", 0, 0, 0], ["Pd", "4d", 0, 0.5, 0.25], ["Pt", "2b", 0, 0, 0.5], ["As", "4e", 0, 0, 0.3203]], "relaxed_in": "r²SCAN", "starting_structure": "a calculated one from the Alexandria database"}, "ground_state": {"method": "r²SCAN", "program": "dft", "energy_above_hull_meV_per_atom": 84, "band_gap_eV": 0.0, "band_gap_with_spin_orbit_eV": 0.0, "magnetic_order": "none"}, "notes_on_the_results": {"notes": ["When HSE06 is made self-consistent with spin–orbit coupling, there is still no gap."]}, "run_times": {"this_property": ["HSE06 single point with band energies (6 atoms, 147 k-points, bands at 6 k-points): 19 s on 16 vCPUs (AMD EPYC).", "r²SCAN+SOC single point with band energies (6 atoms, 200 k-points, with a search for the band edges over many further k-points): 18 s on 16 vCPUs (Intel Xeon).", "HSE06+SOC single point with band energies (6 atoms, 147 k-points, bands at 4 k-points): 2.5 min on 16 vCPUs (Intel Xeon).", "Together these used 49 vCPU-minutes."]}}